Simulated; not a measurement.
{"formula": "SrAg6Ge2", "space_group": "P4/mmm", "property": "band gap", "method": {"name": "HSE06, without phonons or spin–orbit coupling", "program": "dft", "known_error": "In our tests HSE06 closed several narrow gaps, of up to 0.3 eV, and an optical one of 0.75 eV. A zero can also be false where the real crystal has a lower symmetry."}, "structure": {"cell": {"a": 4.468, "c": 8.897}, "sites": [["Sr", "1a", 0, 0, 0], ["Ag", "1b", 0, 0, 0.5], ["Ag", "1d", 0.5, 0.5, 0.5], ["Ag", "4i", 0, 0.5, 0.2989], ["Ge", "2h", 0.5, 0.5, 0.14]], "relaxed_in": "r²SCAN", "starting_structure": "a calculated one from the Alexandria database"}, "values": {"band_gap_eV": 0.0}, "ground_state": {"method": "r²SCAN", "program": "dft", "energy_above_hull_meV_per_atom": 29, "band_gap_eV": 0.0, "magnetic_order": "none"}, "run_times": {"this_property": ["HSE06 single point with band energies (9 atoms, 72 k-points, bands at 8 k-points): 20 s on 16 vCPUs (AMD EPYC)."]}}